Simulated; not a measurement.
{"formula": "Sc4Ru2CuZn", "space_group": "R-3m", "property": "plasma frequency and Fermi velocity", "method": {"name": "r²SCAN", "program": "The DFT code and BoltzTraP2 26.3.1", "known_error": "In our tests on 28 metals, its plasma frequencies missed the measured ones by 13% in the median and were mostly too high, most of all in the magnets Fe and FeSn, at 1.7 and 2.6 times the measured."}, "notes": ["BoltzTraP2 interpolated the bands from 1248 irreducible k-points. The sums over the Fermi surface are at 300 K, without spin–orbit coupling. The plasma frequency is Drude's, unscreened. All electrons are taken to have one mean free path λ, which isn't calculated. Correlations that make electrons heavier are left out."], "structure": {"cell": {"a": 4.568, "c": 22.398}, "sites": [["Sc", "6c", 0, 0, 0.1234], ["Sc", "6c", 0, 0, 0.3736], ["Ru", "6c", 0, 0, 0.2495], ["Cu", "3a", 0, 0, 0], ["Zn", "3b", 0, 0, 0.5]], "relaxed_in": "r²SCAN", "starting_structure": "a calculated one from the Alexandria database"}, "values": {"plasma_frequency_eV": 4.61, "rms_fermi_velocity_1e5_m_per_s": 4.78, "resistivity_times_mean_free_path_1e-16_ohm_m2": 11.9, "lowest_plasma_frequency_eV": 4.6, "highest_plasma_frequency_eV": 4.62, "resistivity_times_mean_free_path_along_best_axis_1e-16_ohm_m2": 11.9, "resistivity_times_mean_free_path_along_worst_axis_1e-16_ohm_m2": 11.9}, "ground_state": {"method": "r²SCAN", "program": "dft", "energy_above_hull_meV_per_atom": 31, "magnetic_order": "none"}, "notes_on_the_results": {"notes": ["The plasma frequency is 4.62 eV in the ab plane and 4.60 along c, with a root mean square of 4.61. On their own k-mesh, these sums have 0.60 states per eV and atom at the Fermi level."]}, "run_times": {"this_property": ["r²SCAN single point with band energies (8 atoms, 392 k-points, bands at 58 k-points): 12 s on 4 vCPUs (AMD EPYC).", "r²SCAN single point with band energies, 6 runs (8 atoms, 392 k-points): from 10 s (bands at 169 k-points) to 25 s (bands at 1,248 k-points) on 16 vCPUs (AMD EPYC), summing to 93 s.", "BoltzTraP2, band interpolation and Boltzmann transport, 4 runs (8 atoms, 4 bands): from 4 s (58 irreducible k-points) to 7 s (1,248 irreducible k-points) on 4 vCPUs (AMD EPYC), summing to 19 s.", "Together these used 27 vCPU-minutes."]}}